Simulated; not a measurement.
{"formula": "Mn6Ge2B", "space_group": "P-62m", "property": "phonon-limited electrical resistivity", "method": {"name": "An attempt at harmonic phonons and their coupling to each spin's electrons by linear response in PBEsol, without spin–orbit coupling, and then at the Boltzmann equation with the spins held as they came out, whose result our own script scales to the converged plasma energies", "program": "dft"}, "notes": ["Magnons and disorder of the spins are left out. They add to the resistivity and mix the two spins' currents, the more so the nearer the ordering temperature is, which isn't calculated here.", "These numbers are for spins that are held in order, which can itself make directions differ. If the real crystal orders only below 300 K, or not at all, then at 300 K its current isn't polarised, and any disordered moments may scatter more than the phonons do.", "It's in PBEsol since we don't run r²SCAN's linear response on magnets.", "The remaining notes are on the crystal's structure and ground state.", "r²SCAN can give a metal moments that are too large, or that the real one lacks, and can choose the wrong order.", "r²SCAN's large moments on Mn made several metals' volumes over 5% too large in our tests."], "caution": "Some of these results are doubtful; see the notes after them.", "values": {"resistivity_300K_microohm_cm": null}, "structure": {"cell": {"a": 6.468, "c": 3.176}, "sites": [["Mn", "3f", 0.2347, 0, 0], ["Mn", "3g", 0.6109, 0, 0.5], ["Ge", "2c", "1/3", "2/3", 0], ["B", "1b", 0, 0, 0.5]], "relaxed_in": "r²SCAN", "starting_structure": "a guess, made by putting other elements into another crystal's structure, and relaxing or resizing it with learned potentials"}, "ground_state": {"method": "r²SCAN", "program": "dft", "energy_above_hull_meV_per_atom": 21, "magnetic_order": "ferromagnetic"}, "notes_on_the_results": {"notes": ["No value is given. PBEsol loses or turns 61% of its moments, so the response would be of another state than the ground state's. Either state may be the real one.", "The run's numbers follow all the same. They may be far off.", "The DFT code relaxed the crystal again in PBEsol, starting from the ground state's magnetic order, where its volume is 13.7% smaller and its cell's proportions change by 7%. The moments within its atoms' spheres are 63% below the ground state's, and its net moment is 7.11 μB per formula unit, against the ground state's 18.79. Linear response gave its harmonic phonons and their coupling to each spin's electrons, on a mesh that stands for a supercell 12 Å wide.", "With the spins held as they came out, the Boltzmann equation gives a perfect crystal 95.6 μΩ cm from phonons at 300 K, as the inverse of its mean conductivity. It is 158 in the plane of a and b, and 53.4 along c. The mean free path, weighted by the current, is 3.64 nm.", "Carriers, in PBEsol: those of the majority spin have a plasma energy of 1.93 eV and 0.55 states per eV per atom, with λ = 0.57 and λ_tr = 0.59. Those of the minority have a plasma energy of 0.74 eV and 0.10 states per eV per atom, with λ = 0.14 and λ_tr = 0.13. λ_tr counts each collision by how much it turns the current.", "By Ziman's formula, each spin's conductivity goes as its plasma energy squared over λ_tr. If only phonons scatter, and no collision flips a spin, the current's spin polarisation is then +21% in the mean over directions, and runs from +2% to +51% with the direction.", "By Drude's formula, the resistivity is scaled from the plasma energies on the Fermi surface's mesh to the converged ones. On half as many points along each axis of that mesh, it differs by up to 2%. For a spin that carries much of the current, the density of states on the mesh for the Fermi surface is 11% above the converged one, so λ is probably about as much too high. There were 2 runs, in which the phonons' mesh, the k-points and the Fermi surface's mesh stood for supercells of the following widths. At 12, 35 and 81 Å, the Fermi surface wasn't well resolved. The run at 12, 35 and 116 Å gave this result. The phonons' own mesh wasn't refined."], "on_the_method": {"known_error": "It leaves out magnons and disorder of the spins, and in our tests it gave 0.24 to 0.79 times the measured resistivities of seven magnets that are ordered at 300 K, and Fe's current a polarisation of 21%, against 77% measured in a film (arXiv:2412.20531). Those runs had passed the checks that this one failed."}}, "run_times": {"this_property": ["PBEsol single point, 2 runs (9 atoms, spin-polarised): 12 s (112 k-points) and 45 s (1,088 k-points) on 4 vCPUs (Intel Xeon).", "PBEsol relaxation, 2 runs (9 atoms, spin-polarised): 39 s (468 k-points, 4 steps) and 66 s (432 k-points, 8 steps) on 4 vCPUs (Intel Xeon).", "PBEsol DFPT electron–phonon coupling with its ground state and Boltzmann resistivity, 2 runs (9 atoms, 432 k-points, 16-point q-mesh, spin-polarised): 67 min (5,488-point fine k- and q-mesh) and 71 min (16,000-point fine k- and q-mesh) on 60 vCPUs (Intel Xeon).", "Together these used 138 vCPU-hours."]}}